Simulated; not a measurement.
{"formula": "LiCa2Pd3", "space_group": "R-3m", "property": "plasma frequency and Fermi velocity", "method": {"name": "r²SCAN", "program": "The DFT code and BoltzTraP2 26.3.1", "known_error": "In our tests on 28 metals, its plasma frequencies missed the measured ones by 13% in the median and were mostly too high, most of all in the magnets Fe and FeSn, at 1.7 and 2.6 times the measured."}, "notes": ["BoltzTraP2 interpolated the bands from 231 irreducible k-points. The sums over the Fermi surface are at 300 K, without spin–orbit coupling. The plasma frequency is Drude's, unscreened. All electrons are taken to have one mean free path λ, which isn't calculated. Correlations that make electrons heavier are left out."], "structure": {"cell": {"a": 5.586, "c": 12.399}, "sites": [["Li", "3a", 0, 0, 0], ["Ca", "6c", 0, 0, 0.374], ["Pd", "9d", 0.5, 0, 0.5]], "relaxed_in": "r²SCAN", "starting_structure": "a calculated one from the Alexandria database"}, "values": {"plasma_frequency_eV": 4.37, "rms_fermi_velocity_1e5_m_per_s": 5.89, "resistivity_times_mean_free_path_1e-16_ohm_m2": 17.0, "lowest_plasma_frequency_eV": 3.67, "highest_plasma_frequency_eV": 4.68, "resistivity_times_mean_free_path_along_best_axis_1e-16_ohm_m2": 15.3, "resistivity_times_mean_free_path_along_worst_axis_1e-16_ohm_m2": 22.0}, "ground_state": {"method": "r²SCAN", "program": "dft", "energy_above_hull_meV_per_atom": 0, "magnetic_order": "none"}, "notes_on_the_results": {"notes": ["The plasma frequency is 4.68 eV in the ab plane and 3.67 along c, with a root mean square of 4.37. On their own k-mesh, these sums have 0.39 states per eV and atom at the Fermi level.", "The resistivity times λ is 15.3 × 10⁻¹⁶ Ω m² in the ab plane and 22.0 along c, with a harmonic mean of 17.0."]}, "run_times": {"this_property": ["r²SCAN single point with band energies, 2 runs (6 atoms, 500 k-points): 15 s (bands at 77 k-points) and 24 s (bands at 231 k-points) on 4 vCPUs (Intel Xeon).", "r²SCAN single point with band energies (6 atoms, 500 k-points, bands at 320 k-points): 13 s on 16 vCPUs (Intel Xeon).", "BoltzTraP2, band interpolation and Boltzmann transport, 2 runs (6 atoms, 4 bands): 10 s (231 irreducible k-points) and 13 s (77 irreducible k-points) on 4 vCPUs (Intel Xeon).", "Together these used 7.6 vCPU-minutes."]}}